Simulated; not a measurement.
{"formula": "Nb2FeGe2", "space_group": "C2/m", "property": "relaxed structure and formation energy", "method": {"name": "r²SCAN", "program": "dft", "known_error": "On magnetic metals in our tests, it missed measured formation enthalpies by 0.08 eV per atom and volumes by 2% on average. Its competing phases and elements may have used any of our builds. Put on one zero, their energies agreed within 0.13 meV per atom in nine of ten, but about one magnetic run in fifty ended in another state."}, "notes": ["A learned potential took the relaxation's first steps, and DFT finished it. No distortion of lower symmetry was looked for, except any that an order of spins or orbitals brings, so the crystal may be unstable against one.", "The hull is built from a list of measured and predicted phases of these elements, in the same method. Most of those were relaxed by a learned potential and then loosely by DFT, which in a few left the potential's cell as it was.", "In our tests the cohesive energies of 22 transition metals missed by 0.4 eV per atom on average, and a compound carries its elements' errors in proportion.", "The states at the Fermi level are averaged over about 0.1 eV.", "A label such as Nb1 counts that element's sites, in the structure's order.", "The formation energy is relative to bcc Nb, ferromagnetic bcc Fe and diamond Ge.", "Our list of phases has no other structure of this formula, so none was compared.", "r²SCAN puts the magnetic metals Cr, Fe and Co too low in energy beside many of their compounds, so one that has been made can seem unstable, most of all where that element is among its competing phases. In our tests, the formation energies of CoSb, Co₂P, Zr₂Co, HfCo₂, FeGe, FeSi and Cr₃Si lay about 0.1 to 0.2 eV per atom above measured ones, but those of Pt's alloys with Cr or Fe (CrPt₃, FePt, FePt₃ and Fe₃Pt) lay about as far below.", "r²SCAN can give a metal moments that are too large, or that the real one lacks, and can choose the wrong order."], "values": {"formation_energy_eV_per_atom": -0.272, "energy_above_hull_meV_per_atom": 132, "cohesive_energy_eV_per_atom": 5.33, "band_gap_eV": 0.0, "states_at_fermi_level_per_eV_per_atom": 0.42, "unenhanced_sommerfeld_coefficient_mJ_per_K2_per_mol_of_atoms": 0.99, "density_g_per_cm3": 8.33, "volume_Å3_per_atom": 15.42, "magnetic_order": "antiferromagnetic", "kind_of_order_is_decided_in_this_method": true, "net_moment_μB_per_formula_unit": 0.0, "dimensions_of_bonding": 3, "is_polar": false, "nearest_neighbours_Å": {"Fe–Ge": 2.28, "Nb–Ge": 2.66}, "neighbours": {"Nb1": "7 Ge at 2.66 to 3.13 Å, 4 Fe (2 at 2.77, 1 at 2.88 and 1 at 2.98 Å) and 5 Nb (1 at 3.19, 3 at 3.36 and 1 at 3.52 Å)", "Nb2": "6 Ge at 2.68 to 2.90 Å, 2 Fe at 2.99 Å and 7 Nb at 3.18 to 3.52 Å", "Fe": "4 Ge (2 at 2.28, 1 at 2.36 and 1 at 2.37 Å) and 6 Nb at 2.77 to 2.99 Å", "Ge1": "3 Fe (2 at 2.28 and 1 at 2.36 Å), 1 Ge at 2.52 Å and 6 Nb at 2.68 to 3.13 Å", "Ge2": "1 Fe at 2.37 Å, 1 Ge at 2.53 Å and 7 Nb at 2.66 to 2.90 Å"}, "shortest_distances_of_other_pairs_Å": {"Fe–Fe": 3.07}, "lowest_mixture_of_other_formulas": [{"formula": "NbFeGe", "space_group": "P4/nmm", "share_of_atoms": 0.6, "formation_energy_eV_per_atom": -0.368, "structure_is_from": "our own calculations"}, {"formula": "Nb5Ge3", "space_group": "I4/mcm", "share_of_atoms": 0.229, "formation_energy_eV_per_atom": -0.555, "structure_is_from": "Alexandria"}, {"formula": "NbGe2", "space_group": "P6_222", "share_of_atoms": 0.171, "formation_energy_eV_per_atom": -0.329, "structure_is_from": "the Materials Project"}], "energy_above_that_mixture_meV_per_atom": 132}, "structure": {"cell": {"a": 9.665, "b": 3.875, "c": 9.294, "beta": 117.63}, "sites": [["Nb", "4i", 0.0047, 0, 0.1739], ["Nb", "4i", 0.185, 0, 0.6017], ["Fe", "4i", 0.2868, 0, 0.1414], ["Ge", "4i", 0.3527, 0, 0.9266], ["Ge", "4i", 0.4705, 0, 0.6193]], "relaxed_in": "r²SCAN", "before_relaxation": {"source": "a calculated one from the Alexandria database", "space_group": "C2/m", "cell": {"a": 9.799, "b": 3.885, "c": 9.254, "beta": 118.46}, "sites": [["Nb", "4i", 0.0051, 0, 0.1728], ["Nb", "4i", 0.1857, 0, 0.5999], ["Fe", "4i", 0.2817, 0, 0.1273], ["Ge", "4i", 0.353, 0, 0.9211], ["Ge", "4i", 0.4768, 0, 0.6241]]}}, "run_times": {"relaxation_and_ground_state": ["The learned potential PET-OMat, first guess at the structure, which DFT may not use (10 atoms): 11 s on 4 vCPUs (AMD EPYC).", "r²SCAN single point, 2 runs (10 atoms): 14 s (72 k-points, spin-polarised) and 15 s (300 k-points, light settings) on 4 vCPUs (AMD EPYC).", "r²SCAN single point, 23 runs (spin-polarised): from 9 s (10 atoms, 320 k-points, light settings) to 45 s (20 atoms, 320 k-points) on 16 vCPUs (AMD EPYC), summing to 8.4 min.", "r²SCAN relaxation, 3 runs (spin-polarised): from 33 s (10 atoms, 288 k-points, 7 steps) to 69 s (20 atoms, 128 k-points, 7 steps) on 16 vCPUs (AMD EPYC), summing to 2.3 min.", "r²SCAN single point with band energies (20 atoms, 320 k-points, bands at 241 k-points, spin-polarised): 99 s on 16 vCPUs (AMD EPYC).", "Together these used 3.4 vCPU-hours."]}}